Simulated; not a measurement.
{"formula": "MgS", "space_group": "Fm-3m", "property": "point defect", "of": {"defect": "P on S's site"}, "method": {"name": "DD-RSH-CAM supercell at one k-point, with the atoms held where r²SCAN left them after a search in PBEsol, and corrected for its size", "program": "VASP 6.6.1, with our DFT code for the band gap and the permittivities, and pydefect 0.10.1 for the correction", "known_error": "Four deep acceptors' levels were 0.4 to 1.2 eV deeper than measured."}, "notes": ["The remaining notes are on the crystal's structure and ground state.", "The gap in r²SCAN is typically 20 to 30% too narrow, by our tests."], "caution": "Some of these results are doubtful; see the notes after them.", "structure": {"cell": {"a": 5.204}, "sites": [["Mg", "4a", 0, 0, 0], ["S", "4b", 0.5, 0.5, 0.5]], "relaxed_in": "r²SCAN", "starting_structure": "a measured one from the Crystallography Open Database"}, "values": {"host_band_gap_eV": 4.45, "stable_charges": [3, 1, 0, -1], "further_charges_may_be_stable": true, "transition_levels": [{"charges": "+3/+1", "above_valence_band_eV": 1.18, "below_conduction_band_eV": 3.27}, {"charges": "+1/0", "above_valence_band_eV": 1.3, "below_conduction_band_eV": 3.15}, {"charges": "0/-1", "above_valence_band_eV": 1.66, "below_conduction_band_eV": 2.79}]}, "ground_state": {"method": "r²SCAN", "program": "our DFT code", "energy_above_hull_meV_per_atom": 0, "magnetic_order": "none"}, "notes_on_the_results": {"notes": ["Charges from +3 to −1 were calculated, in a supercell of 54 atoms whose images lie 11.0 Å apart. There, at one mean-value k-point, away from Γ, VASP relaxed 16 defect structures with PBEsol, and then, with r²SCAN, the best at each charge that the defect held. A relaxation stops, often at its first step in the second functional, once it is predicted to gain under 4 meV more in the first or 8 meV in the second, and that gain is counted. One that runs out of steps may have up to 50 meV left. The size correction (after Kumagai and Oba) uses a static permittivity of 14.5.", "VASP then ran DD-RSH-CAM on five of the defect's structures and on the perfect cell, with the atoms held. Those are the states that were stable in r²SCAN or might become so, and the hybrid hasn't tested any other charge. The valence-band top is the perfect cell's highest level, moved by r²SCAN's step from its k-point to the true top, and the gap of 4.5 eV is DD-RSH-CAM's by our DFT code. DD-RSH-CAM's share of exact exchange falls from 100% at short range to 20% at long range, which is the inverse of the crystal's electronic permittivity, and is half way between at 0.4 Å.", "As the Fermi level rises through the gap, the defect's charge goes from +3 to +1, then 0, then −1. (+3/+1) lies 1.18 eV above the valence-band top and 3.27 eV below the conduction-band bottom. It takes more than one electron at once (negative U), and there the charge +2 lies 0.23 eV higher. (+1/0) lies 1.30 eV above the valence-band top and 3.15 eV below the conduction-band bottom. (0/−1) lies 1.66 eV above the valence-band top and 2.79 eV below the conduction-band bottom.", "Counting from the valence-band top, the study from r²SCAN's energies, in HSE06's gap of 3.8 eV, has (+3/+1) at 0.71 eV; (+1/0) at 0.74 eV; (0/−1) at 1.37 eV. That puts (+3/+1) 3.09 eV, (+1/0) 3.07 eV and (0/−1) 2.44 eV below HSE06's conduction-band bottom.", "At a charge of −1, it has 6 Mg at 2.53 Å, where S had 6 Mg at 2.60 Å. At a charge of 0, with one unpaired electron and 55% of the atoms' spin on one P, it has 6 Mg at 2.58 to 2.65 Å, where S had 6 Mg at 2.60 Å. At a charge of +1, it has 1 S at 2.34 Å and 4 Mg at 2.54 to 2.64 Å, where S had 6 Mg at 2.60 Å, and lies 0.5 Å off the site, and one S atom has moved 0.8 Å towards the defect's site. At a charge of +3, it has 2 S at 2.17 Å and 2 Mg at 2.36 to 2.71 Å, where S had 6 Mg at 2.60 Å, and lies 1.7 Å off the site, and one Mg atom has moved 1.0 Å away from the defect's site.", "No charge more positive than +3 was calculated, though it may reach one, so a level may be missing. Only the nearest neighbours are listed, so longer bonds may be left out.", "The remaining notes are on the crystal's structure and ground state.", "Learned potentials relaxed some other structures of this formula and put them higher, and DFT didn't calculate them, so one may still be lower."]}, "run_times": {"this_property": ["Our DFT code, r²SCAN DFPT permittivity and Born charges with their ground state (2 atoms, 6×6×6 k-mesh, 6×6×6 k-mesh for the density and further k-points of its own for the field's response): 4 s on 4 vCPUs (Intel Xeon).", "Our DFT code, RPA@r²SCAN dielectric matrix at one q-point with its ground state (2 atoms, 16 k-points, 316 empty bands, 150 eV screening cutoff): 4 s on 4 vCPUs (Intel Xeon).", "Our DFT code, DD-RSH-CAM single point (2 atoms, 5×5×5 k-mesh): 1 s on 16 vCPUs (Intel Xeon 6975P-C).", "Our DFT code, DD-RSH-CAM's screened stand-in single point with band energies (2 atoms, 5×5×5 k-mesh, bands at 3 k-points): 4 s on 16 vCPUs (AMD EPYC 7R43).", "Our DFT code, r²SCAN single point (2 atoms, 6×6×6 k-mesh): 3 s on 4 vCPUs (Intel Xeon).", "Our DFT code, HSE06 single point with band energies (2 atoms, 5×5×5 k-mesh, bands at 3 k-points): 2 s on 16 vCPUs (AMD EPYC 9R45).", "Our DFT code, r²SCAN single point with band energies (2 atoms, 8×8×8 k-mesh, bands at 4 k-points): 6 s on 4 vCPUs (Intel Xeon).", "Our DFT code, r²SCAN DFPT Γ-point phonons, permittivity and Born charges with their ground state (2 atoms, 6×6×6 k-mesh, 6×6×6 k-mesh for the density and further k-points of its own for the field's response): 13 s on 4 vCPUs (Intel Xeon).", "pydefect, finite-size charge corrections, 21 runs: 1 to 3 s each on 4 vCPUs (AMD EPYC), summing to 44 s.", "Its runs, timed or not, include those on the perfect crystal, and the semilocal search for the defect's structures."]}}